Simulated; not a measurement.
{"formula": "W3MoTe2Se4S2", "space_group": "P3m1", "property": "band gap", "method": {"name": "HSE06, without phonons or spin–orbit coupling, but for the values that name the coupling", "program": "dft", "known_error": "In our tests HSE06 closed several narrow gaps, of up to 0.3 eV, and an optical one of 0.75 eV. A zero can also be false where the real crystal has a lower symmetry."}, "notes": ["The calculation keeps the crystal's symmetry, so it could miss a gap that needs orbitals or charges to order, or atoms to pair."], "caution": "The crystal's structure or ground state is in some doubt; see the notes after the results.", "values": {"band_gap_eV": 0.0, "band_gap_with_spin_orbit_eV": 0.0}, "structure": {"cell": {"a": 3.322, "c": 26.494}, "sites": [["W", "1a", 0, 0, 0], ["W", "1a", 0, 0, 0.4906], ["W", "1b", "1/3", "2/3", 0.738], ["Mo", "1b", "1/3", "2/3", 0.2521], ["Te", "1b", "1/3", "2/3", 0.0714], ["Te", "1b", "1/3", "2/3", 0.9286], ["Se", "1a", 0, 0, 0.6754], ["Se", "1a", 0, 0, 0.8005], ["Se", "1b", "1/3", "2/3", 0.428], ["Se", "1b", "1/3", "2/3", 0.5531], ["S", "1a", 0, 0, 0.1951], ["S", "1a", 0, 0, 0.3091]], "relaxed_in": "r²SCAN+rVV10", "starting_structure": "a calculated one from the Alexandria database"}, "ground_state": {"method": "r²SCAN+rVV10", "program": "dft", "energy_above_hull_meV_per_atom": 80, "band_gap_eV": 0.0, "band_gap_with_spin_orbit_eV": 0.0, "magnetic_order": "none"}, "notes_on_the_results": {"notes": ["The valence and conduction bands overlap, by at least 0.08 eV.", "When HSE06 is made self-consistent with spin–orbit coupling, any gap is still under 0.05 eV.", "The remaining notes are on the crystal's structure and ground state.", "Another structure of this formula, one from the Materials Project in space group P3m1 too but with its atoms arranged differently, lies 15 meV per atom below the crystal.", "The ground state's bands, in r²SCAN+rVV10, touch or overlap only slightly, and that functional can close a real gap.", "Spin–orbit coupling takes the ground state's density of states at the Fermi level from 0.06 to 0.08 per eV per atom."]}, "run_times": {"this_property": ["HSE06 single point with band energies (12 atoms, 64 k-points, bands at 4 k-points): 51 s on 16 vCPUs (AMD EPYC).", "HSE06 single point (12 atoms, 64 k-points): 25 s on 16 vCPUs (AMD EPYC).", "HSE06+SOC single point with band energies (12 atoms, 64 k-points, bands at 1 k-point): 2.3 min on 32 vCPUs (AMD EPYC).", "Together these used 95 vCPU-minutes."]}}